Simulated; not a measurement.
{"step": "AlHI* → AlI* + H*", "face": "Al₃Ta(110)", "about": "Part of a network of reactions for the thermal atomic layer deposition of Al3Ta on itself. The slab was cut from the crystal at rev-vdW-DF2's lattice (a = 3.846, c = 8.550 Å), and is 8.1 Å thick, with its lowest 57% of atoms held and Al outermost. In rev-vdW-DF2 it had the lowest surface energy of 23 endings of 9 low-index faces that aren't polar, each in its smallest cell, at chemical potentials midway between those of the film's equilibria with its two neighbouring solids. In rev-vdW-DF2's tests of this slab with Cl, CO and an adatom, a finer k-mesh than the energies' moved an energy of adsorption by up to 0.01 eV (0.7%), a wider cell (where the site was the same) by 0.01 eV (0.6%), and more held layers by 0.04 eV (2.3%), where the percentages are of those energies' mean size.", "method": "Plane-wave PAW DFT in our DFT code. rev-vdW-DF2 made the structures and vibrations, from starts that learned potentials proposed, and r²SCAN+rVV10, optB88-vdW and RPBE are single points on those structures. optB88-vdW is close kin to rev-vdW-DF2, so their agreement shows little, and RPBE has no dispersion, so it binds large fragments too weakly. A star marks what is adsorbed. Each fragment is alone in its cell on a clean face, where a film that grows is crowded and rough. Energies are electronic, with no zero-point energy unless they say so. The slab is Al66Ta18, with its lowest 48 atoms held, in a cell of 1.40 nm² by 25 Å, with a dipole correction. Its k-mesh is 2×2 shifted for structures and 3×3 for energies, which are extrapolated from a Gaussian smearing of 0.2 eV. Each energy had a search for lower electronic states. rev-vdW-DF2's also tested for a magnet, and the other methods have spin only where it found one. Wavenumbers are with the slab held still, so by the reduced mass the stretch of a bond to one of its atoms is too low, by up to about half where that atom is much the lighter. Reactants and products are each at their lowest found, and apart, from runs that aren't among those timed here. Atoms count as bonded within 1.22 times the sum of their covalent radii plus 0.1 Å, and hollows of different stacking aren't told apart.", "search": "The learned potential PET-MAD began 18 scans and 40 guesses with the bonds half made, and refined the lowest, which it also tried at 24 other places. Another learned potential climbed from 32 copies of the lowest tops. DFT tried 3 of the lowest paths, and a lower one may exist. Moves between sites and conformers are taken to be faster than the step. One calculator jumped between all these structures, which is the likely cause of any warning on its trajectory's energy.", "known_errors": ["Against 15 barriers of small molecules on Ru, Rh, Ir and NiAl, derived from measurements (three are those of functionals that match molecular beams, one of them RPBE), the mean absolute error was 0.41 eV (46% of the mean size) in rev-vdW-DF2, 0.50 (55%) in r²SCAN+rVV10, 0.35 (39%) in optB88-vdW and 0.16 (18%) in RPBE. On average rev-vdW-DF2 put the 7 from the gas 0.56 eV (77%) too low, the 5 splittings on the surface 0.29 eV (31%) too low and the 3 recombinations 0.28 eV (22%) too high. In rev-vdW-DF2, 29 differences between them of over 0.2 eV (0.87 on average) were 58% off, and 86% had the right sign. So rev-vdW-DF2 missed our pass mark (0.2 eV and 25%, with differences under 50% off and 85% right in sign). RPBE met it. Trends between faces are barely tested. No measured case had a halogen, a precursor or a large ligand, or was on Mo or a silicide.", "In all 26 whole reactions that were checked against tabulated enthalpies (of metal halides, carbonyls and RuO₄), all four methods put the way from the gaseous precursor to the film too far uphill, by a mean 1.6 to 1.9 eV a molecule (47% to 57% of the mean size). Their spread doesn't show this error, and how it's shared among the steps is unknown.", "A random 162 steps were searched again on PET-MAD alone, about three times as hard and from another seed. In rev-vdW-DF2 its top was over 0.1 eV lower (about 14% of a typical barrier) in 24, and that much higher in 11. Only 10 of the lower ones were converged saddles that lead to the products, and those were at most 0.5 eV lower.", "As a test of the program alone, VASP made r²SCAN+rVV10 single points on the same structures for 1099 steps of smaller fragments without spin. Its barriers differed from our DFT code's by a mean 0.004 eV (0.6% of their mean size), and by at most 0.03."], "outcome": "The top is a saddle that was converged on DFT's forces, with a negative curvature along its mode. DFT relaxations from its two sides gave the structures before and after it. Those could stop at 0.05 eV/Å, so either may be a shelf and no true minimum.", "top_above_the_reactants_eV": {"rev-vdW-DF2": 0.49, "r²SCAN+rVV10": 0.52, "optB88-vdW": 0.51, "RPBE": 0.46, "range": "0.06 eV, 12% of their mean size (0.03 eV without RPBE)"}, "reaction_energy_eV": {"rev-vdW-DF2": 0.54, "r²SCAN+rVV10": 0.7, "optB88-vdW": 0.54, "RPBE": 0.62, "range": "0.16 eV, 27% of their mean size (0.16 eV without RPBE)", "signs": "agree"}, "rates": {"about": "By transition-state theory, at kT/h over the highest in free energy of the top and the two sides, with no tunnelling, diffusion or count of equivalent paths. Where two fragments meet, a constant is per site, and is to be multiplied by both coverages. The adsorbate's atoms vibrate harmonically on a rigid slab, with imaginary modes and those under 50 cm⁻¹ raised to that, which understates the entropy of what is loosely bound.", "°C": [200, 300, 400], "forward": {"rev-vdW-DF2_zero_point_change_to_the_top_eV": -0.06, "rev-vdW-DF2_prefactor_over_the_top_at_300_°C_per_s": "7.3e+12", "log10_rate_constant_per_s": {"rev-vdW-DF2": [7.3, 8.4, 9.2], "r²SCAN+rVV10": [5.6, 7.0, 8.0], "optB88-vdW": [7.4, 8.4, 9.2], "RPBE": [6.5, 7.7, 8.6], "range": [1.8, 1.4, 1.2], "range_without_RPBE": [1.8, 1.4, 1.2]}}, "backward": "In every method its free energy only falls, so it's at the theory's ceiling of kT/h, about 1e13 per s."}, "in_rev-vdW-DF2": {"apart": {"AlHI*": "Al to 3 Al and 1 Ta; H to 1 Al", "AlI*": "Al to 4 Al and 1 Ta; I to 1 Al", "H*": "H to 2 Al"}, "along_the_path": {"before": {"eV_against_the_top_on_the_structures_mesh": -0.48, "parting_Al1–H2_Å": 1.76, "bonded": "Al to 3 Al and 1 Ta; H to 1 Al"}, "top": {"eV_against_the_top_on_the_structures_mesh": 0.0, "parting_Al1–H2_Å": 2.34, "bonded": "Al to 4 Al and 1 Ta; H to 2 Al"}, "after": {"eV_against_the_top_on_the_structures_mesh": -0.01, "parting_Al1–H2_Å": 2.78, "bonded": "Al to 4 Al and 1 Ta; H to 2 Al"}}, "at_the_top": {"bonds_to_the_slab_Å": {"Al1–Ta(s)": [2.55], "Al1–Al(s)": [2.78, 2.82, 2.99, 3.04], "H2–Al(s)": [1.85, 1.9]}, "own_bonds_Å": {"Al1–I3": 2.5}, "bader_charge_e": -0.72, "bader_charges_e": {"Al1": 0.83, "H2": -0.85, "I3": -0.7}, "work_function_eV": {"clean": 4.01, "with_it": 4.23}, "d_band_centre_of_the_bonded_atoms_when_clean_eV": 0.47, "largest_move_of_a_slab_atom_Å": 0.17, "wavenumbers_cm-1": "53i 13 28 94 99 414 434 533 1068", "structure_Å": "Al1 0.00 0.00 1.29; H2 -0.03 2.34 1.34; I3 0.07 -0.41 3.75; Ta(s) -0.06 -0.15 -1.26; Al(s) -1.43 2.10 0.08; Al(s) 1.32 -2.34 -0.02; Al(s) 1.33 2.13 0.10; Al(s) -1.44 -2.33 -0.02"}}, "notes": ["In rev-vdW-DF2, r²SCAN+rVV10, RPBE the top lies below the reactants or the products, so the barrier is only the rise to the higher of those."], "notes_on_the_results": {"doubts": ["AlI* moves an atom of the slab by 0.86 Å, so it doesn't simply lie on the face as that was cut."]}, "run_times": ["a search for a fragment's poses with the learned potential PET-MAD (87 atoms): 211 s on 16 vCPUs (AMD EPYC).", "a search for a step's saddles with the learned potential PET-MAD (87 atoms): 602 s on 16 vCPUs (AMD EPYC).", "rev-vdW-DF2 search for a saddle and its ends in our DFT code, with the learned potential PET-MAD choosing the steps (87 atoms): 589 s on 16 vCPUs (AMD EPYC).", "rev-vdW-DF2 relaxation of a slab in our DFT code (84 atoms): 35 s on 16 vCPUs (AMD EPYC).", "rev-vdW-DF2 single point on a slab in our DFT code, with a search for lower electronic states, 3 runs (84 to 87 atoms): 18 to 240 s each on 16 vCPUs (AMD EPYC).", "r²SCAN+rVV10 single point on a slab in our DFT code, with a search for lower electronic states, 2 runs (84 to 87 atoms): 126 to 148 s each on 16 vCPUs (AMD EPYC).", "optB88-vdW single point on a slab in our DFT code, with a search for lower electronic states, 2 runs (84 to 87 atoms): 29 to 54 s each on 16 vCPUs (AMD EPYC).", "RPBE single point on a slab in our DFT code, with a search for lower electronic states, 2 runs (84 to 87 atoms): 28 to 53 s each on 16 vCPUs (AMD EPYC).", "searches for saddles and their ends with a learned potential, and not DFT (87 atoms): 5 s on one shared H100.", "rev-vdW-DF2 force constants of an adsorbate by finite differences in our DFT code (87 atoms): 233 s on 16 vCPUs (AMD EPYC)."]}